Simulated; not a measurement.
{"series": "Interstitial F at the perfect screw dislocation (glide set) in diamond-cubic elements", "what_changes": "the host", "about": "These values are gathered from the members' own records, and the series may have further members that aren't given here. A pair of members is compared in the methods that have both. The methods disagree on it if two put it in opposite orders, each by more than any stated margin, and it's otherwise too close to tell if one is within that margin. Signs are counted likewise. A percentage is null where the mean size is within the margin. Agreement between methods doesn't show that they're right.", "quantities": [{"quantity": "the binding energy at the best place found, with the Fermi level at mid-gap unless a note says otherwise, in eV (positive for attraction)", "methods_and_checks": ["Plane-wave PAW DFT, on periodic arrays of dislocations 1 to 4 nm apart. r²SCAN relaxed the structures, and the other methods are single points. This kind of calculation missed its small check against measurements. In Si, r²SCAN binds neutral O 44% and neutral B 90% more strongly than measured, and neutral Au 53% more weakly, though measurements average over sites. A weaker check of sites, mostly against images of nitride alloys, passed with 9 of 10: in eight cases in GaN, AlN and diamond (four from one experiment) r²SCAN puts the solute on the observed side of the core, as its size alone would, and in GaN it picks the dislocation that gathers more Al, but not the one that gathers more Mg. Binding energies in other hosts, and the charge levels, are unchecked."], "members": [{"member": "Si", "note": "Its charge is +1 at the core and +1 in the perfect crystal.", "r²SCAN": 1.28, "HSE06": 1.26, "dielectric-dependent r²SCAN hybrid": 1.29}, {"member": "Ge", "note": "Its charge is +1 at the core and −1 in the perfect crystal. Its Fermi level is 48% of the way up the gap. In r²SCAN the clean cell would itself take up charge at that Fermi level, so the neutral line isn't the true reference there. Its record lists other doubts.", "r²SCAN": 0.78, "HSE06": 0.82, "dielectric-dependent r²SCAN hybrid": 0.82}], "agreement": {"margin": 0.03, "all methods": {"on_each_member's_sign": {"agree": 2, "disagree": 0}, "on_each_pair's_order": {"agree": 1, "disagree": 0}}, "HSE06 against r²SCAN": {"on_each_member's_sign": {"agree": 2, "disagree": 0}, "on_each_pair's_order": {"agree": 1, "disagree": 0}, "mean_difference": 0.01, "mean_absolute_difference_as_percent_of_the_mean_size": 2.9, "mean_absolute_difference_in_changes_between_members_as_percent_of_their_mean_size": 12.0}, "dielectric-dependent r²SCAN hybrid against r²SCAN": {"on_each_member's_sign": {"agree": 2, "disagree": 0}, "on_each_pair's_order": {"agree": 1, "disagree": 0}, "mean_difference": 0.025, "mean_absolute_difference_as_percent_of_the_mean_size": 2.4, "mean_absolute_difference_in_changes_between_members_as_percent_of_their_mean_size": 6.0}}}]}